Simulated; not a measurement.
{"formula": "BiMnS2Br", "space_group": "C2/m", "property": "band gap", "method": {"name": "HSE06, without phonons or spin–orbit coupling, but for the values that name the coupling", "program": "dft", "known_error": "In our tests on 44 magnetic insulators of 3d metals, HSE06 missed the measured gap, mostly an edge of absorption, by 0.7 eV on average, and was usually too wide."}, "notes": ["Whether the gap is direct is judged in the zone of the magnetic cell, which is twice as large as the crystal's primitive cell and folds its bands.", "That is with the moments along c, and is only an estimate, since a magnet's band edges may be other states in the two methods.", "The remaining notes are on the crystal's structure and ground state.", "r²SCAN can choose the wrong magnetic order, or give one to a crystal that really has none."], "values": {"band_gap_eV": 2.49, "gap_type": "indirect", "least_direct_gap_eV": 2.61, "band_gap_with_spin_orbit_eV": 1.93}, "structure": {"cell": {"a": 12.711, "b": 3.938, "c": 9.492, "beta": 91.71}, "sites": [["Bi", "4i", 0.287, 0, 0.1975], ["Mn", "2a", 0, 0, 0], ["Mn", "2c", 0, 0, 0.5], ["S", "4i", 0.0709, 0, 0.7552], ["S", "4i", 0.3629, 0, 0.9462], ["Br", "4i", 0.3652, 0, 0.5633]], "relaxed_in": "r²SCAN", "starting_structure": "a calculated one from the Materials Project"}, "ground_state": {"method": "r²SCAN", "program": "dft", "energy_above_hull_meV_per_atom": 0, "band_gap_eV": 1.78, "band_gap_with_spin_orbit_eV": 1.22, "magnetic_order": "antiferromagnetic"}, "notes_on_the_results": {"notes": ["The gap with spin–orbit coupling is HSE06's, less the 0.56 eV that the coupling takes from the gap in r²SCAN on this structure."]}, "run_times": {"this_property": ["HSE06 single point with band energies (20 atoms, 18 k-points, bands at 8 k-points, spin-polarised): 75 s on 16 vCPUs (AMD EPYC)."]}}